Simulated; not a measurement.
{"step": "Si–H + H₂O → Si–OH + H₂", "site": "a dangling bond on Si, backed by three O", "place": "3.6 Å into the amorphous SiO₂ from interface 2, strained Si₀.₇₅Ge₀.₂₅(001) under SiO₂", "stack": "SiO₂ on strained Si₀.₇₅Ge₀.₂₅(001)", "series": ["a molecule that takes the H off one passivated site (at H113, a dangling bond on Si, backed by three O) in a stack of SiO₂ on strained Si₀.₇₅Ge₀.₂₅(001), by the molecule", "water at one passivated site (at H113, a dangling bond on Si, backed by three O) in a stack of SiO₂ on strained Si₀.₇₅Ge₀.₂₅(001), by the passivant", "the step X–H + H₂O → X–OH + H₂ (X is the site's own atom), at the dangling bonds in a stack of SiO₂ on strained Si₀.₇₅Ge₀.₂₅(001)", "X–H + H₂O → X–OH + H₂ (X is the site's own atom), at the dangling bond that H113 leaves in a stack of SiO₂ on Si(001) (model 3), and in stacks of the same bonding, by the channel's share of Ge"], "model": "The clean cell has 208 atoms and is 10.9 × 10.9 Å in the plane. It repeats 18 Å of Si₀.₇₅Ge₀.₂₅ and 12 Å of amorphous SiO₂, with no vacuum. In the plane the Si₀.₇₅Ge₀.₂₅ has r²SCAN's lattice constant of Si (a = 5.444 Å). The alloy is ordered, but its atoms that bond to the film's anions are all Si, and so are those that bear H. Its band edges are those of a 16-atom cell of another order, which in r²SCAN lay within 0.06 eV (about 10% of the gap) of the mean of six random 64-atom ones. The film is one small, fully bonded network of about 2.2 g/cm³, which stands in for the glass. The channel's atoms with one, two and three bonds to O number 2, 5 and 2 at interface 1, and 2, 5 and 0 at interface 2. The cell has the bonds of a model of SiO₂ on Si(001). That is one of 48 networks that were annealed by switching bonds under a model of springs, with six H atoms on chosen sorts of site. The learned potential PET-MAD relaxed the lowest, and r²SCAN chose among eight for a low energy, a clean gap, a small field in the channel and a usual density. The cell was aged until 47 anneals and pushes with PET-MAD proposed nothing that r²SCAN put 0.01 eV lower. r²SCAN then relaxed its atoms and its period. A real interface has many local structures, and this is only one. The disorder of so small a cell leaves a built-in field of about 0.5 V/nm in the film, in HSE06, which shifts its levels with depth. The alloy's order has two planes of pure Si and two of half Ge in turn, which a trend with depth will follow. The three planes beside interface 2 have no Ge.", "method": "Plane-wave PAW DFT in our DFT code, with waves that fade out about a cutoff of 510 eV and end at 561, the one k-point (¼, ¼, ¼) and 0.01 eV of Gaussian smearing. A model of springs sketched routes for this step, with its possible partners and the sides from which they meet. A learned potential followed those, and proposed 4 routes. The meta-GGA r²SCAN took a single point at each one's top, and relaxed the ends of each, with all atoms free in a fixed lattice. It ran a climbing-image nudged elastic band of five inner images on 3 of them, and the one with about the lowest top is given, with a preference for the named bonds and for low ends. The screened hybrid HSE06 then relaxed that route's ends and band again. The values in the double range-separated hybrid HISS are single points on HSE06's structures. The values in r²SCAN+rVV10 and the GGA RPBE are single points on r²SCAN's structures. The periodic images of each stage's fitted dipole are removed by this study's own model of layered dielectrics. Every functional's start, top and end were solved with a search for lower electronic states. This is one step at one site of one model, and another mechanism can be lower. The energies have no vibrations, tunnelling or temperature.", "known_errors": "Against 10 measured activation energies of H₂'s reaction with dangling bonds and of the H's loss, with zero-point terms, HSE06 was 0.35 eV off on average (16% of their size). That missed our marks, but beat predicting no change between like cases. The others' mean misses were: HISS 0.36 eV (17%), r²SCAN 0.39 eV (18%). At the Si and Ge of a channel, its barriers counted from H₂ in the gas were on average 0.33 eV too low (21%), and its energies to free an H atom 0.48 eV too high (18%). Some of the measured barriers count from H₂ dissolved in the oxide, which could move that first error by 0.1 eV (6%) either way. Those are all in Si, SiGe, SiC or SiO₂, and no other material's, passivant's or step's energy was checked. In 162 cases drawn at random, a wider search from another seed found a top over 0.1 eV lower in r²SCAN for 11, by up to 1.05 eV (65% of its barrier). In 124 cases, VASP's r²SCAN barrier on the same structures differed by 0.01 eV on average (0.9%).", "notes": ["In HSE06 the program warned that an end may lie above its minimum, which would make the barrier from it too low.", "In HSE06 the path dips at least 0.05 eV under its start on that side of the top, so the barrier from that dip is higher.", "In r²SCAN another route's end, with the products placed otherwise, lies 0.31 eV under this one's, so the barrier from there is that much higher."], "conventions": "The reaction energy is the end's less the start's. Each is this route's own local minimum, with the reactants or the products side by side, and their lowest form can lie well under it. Atoms keep their numbers in the clean stack, but for added ones and the site's own H, which follow those, and z runs across the layers. Each near atom is given in one periodic image, so a bond may cross the cell's edge. An IAO charge is an atom's charge in our DFT code's intrinsic atomic orbitals.", "bonds_in_HSE06": {"broken": ["Si112–H209", "O210–H212"], "formed": ["Si112–O210", "H209–H212"]}, "barrier_eV": {"HSE06": 1.55, "HISS": 1.7, "r²SCAN": 1.51, "r²SCAN+rVV10": 1.5, "RPBE": 1.41}, "reverse_barrier_eV": {"HSE06": 1.93, "HISS": 2.12, "r²SCAN": 2.0, "r²SCAN+rVV10": 2.0, "RPBE": 1.8}, "reaction_energy_eV": {"HSE06": -0.38, "HISS": -0.42, "r²SCAN": -0.49, "r²SCAN+rVV10": -0.5, "RPBE": -0.39}, "eV over the neutral passivated site alone and H₂O in the gas": {"start": {"HSE06": -0.11, "HISS": -0.17, "r²SCAN": -0.29, "r²SCAN+rVV10": -0.47, "RPBE": 0.27}, "top": {"HSE06": 1.44, "HISS": 1.53, "r²SCAN": 1.22, "r²SCAN+rVV10": 1.03, "RPBE": 1.67}, "end": {"HSE06": -0.5, "HISS": -0.59, "r²SCAN": -0.78, "r²SCAN+rVV10": -0.97, "RPBE": -0.12}}, "agreement_of_the_functionals": {"spread_of_the_barrier": "0.29 eV, or 19% of HSE06's barrier", "all_give_the_reaction_energy_one_sign": true}, "paths": {"HSE06": {"distance_along_it_angstrom": [0.0, 2.13, 5.35, 7.8, 10.56, 13.01, 13.65], "uncorrected_energy_eV": [0.0, 0.05, -0.05, 0.17, 1.55, -0.38, -0.38], "lengths_angstrom": {"Si112–H209": [1.46, 1.46, 1.46, 1.46, 1.69, 2.82, 2.81], "Si112–O210": [3.06, 3.14, 3.7, 3.28, 1.8, 1.62, 1.62], "H209–H212": [3.17, 2.64, 3.03, 1.9, 1.12, 0.74, 0.74], "O210–H212": [0.96, 0.96, 0.96, 0.96, 1.14, 2.46, 2.5]}}, "r²SCAN": {"distance_along_it_angstrom": [0.0, 2.08, 4.47, 7.67, 9.23, 10.92, 12.5], "uncorrected_energy_eV": [0.0, 0.07, 0.06, 0.62, 1.51, -0.43, -0.49], "lengths_angstrom": {"Si112–H209": [1.46, 1.46, 1.46, 1.47, 1.68, 2.62, 2.87], "Si112–O210": [3.06, 3.08, 3.31, 2.45, 1.81, 1.62, 1.62], "H209–H212": [3.18, 2.53, 2.98, 2.07, 1.13, 0.74, 0.74], "O210–H212": [0.97, 0.96, 0.96, 0.96, 1.14, 2.29, 2.47]}}}, "hydrogen's_vibrations_in_r²SCAN": {"moving_atoms_with_all_others_held": ["H209", "H212"], "harmonic_modes_per_cm": {"start": [526, 807, 866, 1198, 2307, 3590], "top": ["1128i", 749, 1129, 1252, 1706, 2052], "end": [300, 362, 390, 485, 602, 4457]}, "zero_point_energy_to_add_eV": {"barrier": {"H": -0.149, "D": -0.105}, "reverse_barrier": {"H": 0.018, "D": 0.013}, "reaction_energy": {"H": -0.167, "D": -0.118}}}, "rates": {"about": "Estimates as (kT/h) exp(−barrier/kT), with any zero-point term above, and with no entropy or tunnelling. They are for atoms that already lie as at that end, so the supply of a reactant isn't in them. A barrier under 0.15 eV has none, nor has a path with no top between its ends, or an end that is held or that lies over a dip. The isotope ratio is from the harmonic partition functions of the modes above. An error of 0.1 eV is a factor of 18 at 125 °C, and of 6 at 400 °C.", "forward at 125 °C": {"log10_per_second": {"HSE06": -4.8, "HISS": -6.7, "r²SCAN": -4.3, "r²SCAN+rVV10": -4.2, "RPBE": -3.0}, "spread_in_decades": 3.7, "rate_over_that_with_D_for_every_moving_H": 4.2}, "forward at 400 °C": {"log10_per_second": {"HSE06": 2.7, "HISS": 1.5, "r²SCAN": 3.0, "r²SCAN+rVV10": 3.0, "RPBE": 3.7}, "spread_in_decades": 2.2, "rate_over_that_with_D_for_every_moving_H": 2.5}, "reverse at 125 °C": {"log10_per_second": {"HSE06": -11.7, "HISS": -14.1, "r²SCAN": -12.6, "r²SCAN+rVV10": -12.6, "RPBE": -10.1}, "spread_in_decades": 4.0, "rate_over_that_with_D_for_every_moving_H": 1.7}, "reverse at 400 °C": {"log10_per_second": {"HSE06": -1.4, "HISS": -2.9, "r²SCAN": -2.0, "r²SCAN+rVV10": -2.0, "RPBE": -0.5}, "spread_in_decades": 2.4, "rate_over_that_with_D_for_every_moving_H": 1.8}}, "electrons_in_HSE06": {"gap of Si₀.₇₅Ge₀.₂₅, eV": 0.91, "start": {"iao_charges": {"H209": -0.16, "O210": -0.82, "H211": 0.38, "H212": 0.39, "Si112": 1.58}, "localised orbitals over the valence edge of Si₀.₇₅Ge₀.₂₅": [{"eV": -2.98, "spin": "both", "filling": 1.0, "largest_shares": {"O210": 0.55}}]}, "top": {"iao_charges": {"H209": -0.26, "O210": -0.75, "H211": 0.44, "H212": 0.34, "Si112": 1.7}}, "end": {"iao_charges": {"H209": -0.02, "O210": -0.86, "H211": 0.43, "H212": 0.02, "Si112": 1.84}}}, "ends_in_HSE06": {"start": [{"atom": "H209", "bonds_angstrom": {"Si112": 1.458}}, {"atom": "O210", "bonds_angstrom": {"H211": 0.959, "H212": 0.965}, "bond_angles_degrees": [104.7]}, {"atom": "H211", "bonds_angstrom": {"O210": 0.959}}, {"atom": "H212", "bonds_angstrom": {"O210": 0.965}}, {"atom": "Si112", "bonds_angstrom": {"H209": 1.458, "O199": 1.622, "O195": 1.623, "O151": 1.646}, "bond_angles_degrees": [104.1, 107.4, 110.3, 110.4, 111.5, 112.9]}], "end": [{"atom": "H209", "bonds_angstrom": {"H212": 0.74}}, {"atom": "O210", "bonds_angstrom": {"H211": 0.957, "Si112": 1.619}, "bond_angles_degrees": [119.1]}, {"atom": "H211", "bonds_angstrom": {"O210": 0.957}}, {"atom": "H212", "bonds_angstrom": {"H209": 0.74}}, {"atom": "Si112", "bonds_angstrom": {"O195": 1.614, "O210": 1.619, "O199": 1.621, "O151": 1.632}, "bond_angles_degrees": [106.9, 108.1, 108.1, 109.9, 111.2, 112.6]}]}, "near_atoms_in_HSE06_angstrom": {"start": {"H212": [-1.86, 1.1, -2.28], "H209": [-0.05, -0.6, -0.31], "O210": [-1.97, 0.23, -1.87], "Si112": [-0.83, -1.74, 0.17], "H211": [-1.84, -0.4, -2.59], "O178": [0.12, 2.36, 1.07], "O199": [-1.93, -1.25, 1.26], "O151": [0.22, -2.83, 0.81], "O202": [2.35, 1.16, 1.5], "O195": [-1.56, -2.55, -1.04], "O162": [-2.27, 2.47, -0.09], "O143": [2.42, -2.34, -0.51], "Si133": [1.56, 2.54, 1.76], "Si129": [-2.86, -0.42, 2.28], "Si130": [1.53, -3.52, 0.18], "O161": [2.11, -0.98, 3.07], "Si120": [3.15, -0.05, 2.24], "H115": [-1.01, 3.15, -2.45], "O154": [-2.01, 0.04, 3.57], "H111": [-0.62, 2.1, 3.5], "O114": [-1.45, 2.67, -3.16], "Si136": [-3.74, 1.96, 0.38], "Si121": [-2.33, -3.12, -2.31], "O145": [-2.24, -2.05, -3.52], "Si1": [-1.18, 1.14, 4.46], "O150": [-4.62, 1.19, -0.72], "O205": [0.36, -2.81, 3.94], "Si4": [1.48, -1.69, 4.4], "Si124": [-1.22, 3.1, -4.71], "Si134": [-2.99, -1.75, -4.91], "O192": [-2.32, -0.39, -5.51], "O149": [-5.17, 0.65, -3.2], "O177": [-2.36, 2.32, -5.52]}, "top, those over 0.1 Å from the start": {"H212": [0.0, 0.0, 0.0], "H209": [0.08, -0.5, 1.0], "O210": [-0.35, -0.4, -1.0], "Si112": [-0.86, -1.64, 0.19], "H211": [-0.9, 0.02, -1.67], "O199": [-2.14, -1.22, 1.13], "O151": [0.2, -2.79, 0.7], "O195": [-1.64, -2.55, -0.96], "H115": [-1.02, 2.98, -2.42], "O114": [-1.37, 2.46, -3.15]}, "end, those over 0.1 Å from the start": {"H212": [0.07, 0.19, 1.71], "H209": [0.16, -0.34, 2.22], "O210": [-0.3, -0.54, -0.66], "Si112": [-0.99, -1.79, 0.11], "H211": [-0.73, -0.17, -1.42], "O199": [-2.03, -1.29, 1.23], "O151": [0.2, -2.73, 0.72], "O195": [-1.79, -2.71, -0.95], "O161": [2.23, -1.0, 3.12], "H115": [-1.03, 2.98, -2.45], "O114": [-1.43, 2.51, -3.19], "Si121": [-2.41, -3.17, -2.35]}}, "other_routes_in_r²SCAN": ["Its top lies 0.05 eV over the given one's.", "Its top lies 0.11 eV over the given one's."], "run_times": ["r²SCAN relaxation in our DFT code (208 atoms): 37 s on 16 vCPUs (AMD EPYC).", "r²SCAN single point with a search for lower states in our DFT code, 4 runs (208 to 211 atoms): 97 to 714 s each on 16 vCPUs (AMD EPYC, Intel Xeon, Intel Xeon 6975P-C).", "sketches of the reaction's routes from a model of springs: 4 s on 2 vCPUs (AMD EPYC).", "searches for saddles and their ends with a learned potential, and not DFT (211 atoms): 59 s on one shared H100.", "r²SCAN single point in our DFT code, 4 runs (211 atoms): 42 to 73 s each on 16 vCPUs (AMD EPYC 9755, Intel Xeon 6975P-C, Intel Xeon Platinum 8488C).", "r²SCAN relaxation of a reaction's end in our DFT code, 8 runs (211 atoms): 89 to 237 s each on 16 vCPUs (AMD EPYC 9755, Intel Xeon).", "r²SCAN elastic band in our DFT code, 3 runs (211 atoms): 2,577 to 4,046 s each on 16 vCPUs (Intel Xeon).", "HSE06 relaxation in our DFT code (208 atoms): 221 s on 16 vCPUs (AMD EPYC).", "HSE06 single point with a search for lower states in our DFT code, 4 runs (208 to 211 atoms): 29 to 34 s each on one H100.", "HSE06 relaxation of a reaction's end in our DFT code, 2 runs (211 atoms): 532 to 546 s each on 16 vCPUs (AMD EPYC, Intel Xeon).", "HSE06 elastic band in our DFT code (211 atoms): 4,442 s on 32 vCPUs (AMD EPYC 9755).", "HISS single point with a search for lower states in our DFT code, 3 runs (211 atoms): 44 to 45 s each on one H100.", "HISS single point with a search for lower states in our DFT code (208 atoms): 58 s on one H200.", "RPBE single point with a search for lower states in our DFT code, 4 runs (208 to 211 atoms): 51 to 174 s each on 16 vCPUs (AMD EPYC, Intel Xeon, Intel Xeon 6975P-C).", "r²SCAN+rVV10 single point with a search for lower states in our DFT code, 4 runs (208 to 211 atoms): 75 to 275 s each on 16 vCPUs (AMD EPYC, AMD EPYC 9755, Intel Xeon, Intel Xeon 6975P-C).", "r²SCAN displacements of hydrogen in our DFT code, 3 runs (211 atoms): 362 to 748 s each on 16 vCPUs (AMD EPYC 9755, Intel Xeon)."]}